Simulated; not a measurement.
{"formula": "Mg2Hg2RuO6", "space_group": "C2/m", "property": "effective masses", "method": {"name": "r²SCAN without spin–orbit coupling or phonons, as the bare bands' conductivity masses, averaged over each edge's carriers at 300 K", "program": "The DFT code and BoltzTraP2 26.3.1", "known_error": "We have no test on magnets or on bands as narrow as its holes', whose masses depend strongly on the functional, and whose real carriers often hop as small polarons."}, "notes": ["A carrier's mass is the harmonic mean over directions.", "The distance to the next band is the least at one k-point, among the states within 0.1 eV of the edge.", "The masses are averaged over magnetic domains.", "Spin–orbit coupling on its heavy atoms can change the masses markedly.", "The moments are held in their order, which a real crystal may have lost at 300 K. Another order, even of nearly the same energy, can halve or double a heavy mass.", "The remaining notes are on the crystal's structure and ground state.", "The magnetic orders were compared without spin–orbit coupling, which is strong on Ru, and can change which is lowest.", "r²SCAN can choose the wrong magnetic order, or give one to a crystal that really has none."], "caution": "Some of these results are doubtful; see the notes after them.", "structure": {"cell": {"a": 5.327, "b": 9.326, "c": 6.071, "beta": 97.95}, "sites": [["Mg", "4g", 0, 0.341, 0], ["Hg", "4h", 0, 0.1634, 0.5], ["Ru", "2a", 0, 0, 0], ["O", "4i", 0.3328, 0, 0.1652], ["O", "8j", 0.1294, 0.1667, 0.8252]], "relaxed_in": "r²SCAN", "starting_structure": "a calculated one from the Alexandria database"}, "values": {"electron_mass_mₑ": 1.8, "electron_masses_by_direction_mₑ": {"at 3° from c": 1.1, "along b": 1.7, "at 3° from the normal to the bc plane": 4.6}, "electron_density_of_states_mass_mₑ": 2.1, "effective_density_of_conduction_states_at_300_K_per_cm3": 7.7e+19, "distance_to_the_next_conduction_band_of_its_spin_eV": 0.35, "hole_mass_mₑ": 5.5, "hole_masses_by_direction_mₑ": {"at 5° from c": 2.5, "along b": 10, "at 5° from the normal to the bc plane": 22}, "hole_density_of_states_mass_mₑ": 8.0, "effective_density_of_valence_states_at_300_K_per_cm3": 5.7e+20, "distance_to_the_next_valence_band_of_its_spin_eV": 0.28}, "ground_state": {"method": "r²SCAN", "program": "dft", "energy_above_hull_meV_per_atom": 44, "magnetic_order": "antiferromagnetic"}, "notes_on_the_results": {"notes": ["The gap of these bands, 0.83 eV, is well under HSE06's, 2.28, so their edges may be other states than the real ones, or have other shapes.", "The magnetic cell is twice as large as the crystal's primitive cell. That folds the bands, so the next band can be the same one, brought from another wavevector.", "The remaining notes are on the crystal's structure and ground state.", "Without a U, the gap in r²SCAN of a compound with moments on an open d shell can be several times too narrow."]}, "run_times": {"this_property": ["r²SCAN single point with band energies, 6 runs (22 atoms, 144 k-points, spin-polarised): from 23 s (bands at 1 k-point) to 3.2 min (bands at 245 k-points) on 16 vCPUs (Intel Xeon), summing to 10 min.", "BoltzTraP2, band interpolation and Boltzmann transport (22 atoms, 8 bands, 597 irreducible k-points): 9 s on 4 vCPUs (Intel Xeon).", "Together these used 2.8 vCPU-hours."]}}